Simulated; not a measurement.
{"formula": "CsCaAsS4", "space_group": "P2_1/m", "property": "refractive index and optical absorption", "method": {"name": "r²SCAN+rVV10 by independent particles, moved to HSE06's gap, without excitons, local fields, phonons or spin–orbit coupling", "program": "dft", "known_error": "In our tests on 54 crystals with direct gaps over 1.2 eV, it missed the refractive index measured below the gap by 3% on average, while Abbe numbers were about a quarter too high, and absorption near the edge was often only half the measured."}, "notes": ["The onsets share the error of HSE06's gap. In our tests on 150 semiconductors to which it gave 1 to 4 eV, HSE06 missed the measured gap by 0.3 eV on average, and was up to about 1 eV too narrow in ionic ones.", "Coordinates of k are in the reciprocal axes of the conventional cell.", "The remaining notes are on the crystal's structure and ground state.", "The gap in r²SCAN+rVV10 is typically 20 to 30% too narrow, by our tests."], "structure": {"cell": {"a": 6.524, "b": 6.801, "c": 9.292, "beta": 108.73}, "sites": [["Cs", "2e", 0.232, 0.25, 0.4354], ["Ca", "2e", 0.2672, 0.25, 0.9523], ["As", "2e", 0.7059, 0.25, 0.8298], ["S", "2e", 0.8992, 0.25, 0.6797], ["S", "2e", 0.9107, 0.25, 0.0641], ["S", "4f", 0.5093, 0.4979, 0.2075]], "relaxed_in": "r²SCAN+rVV10", "starting_structure": "a calculated one from the Alexandria database"}, "values": {"refractive_index_at_long_wavelengths": 2.1, "electronic_permittivity": 4.42, "refractive_index_at_589_nm": 2.18, "refractive_index_at_589_nm_by_polarisation": {"at 38° from c": 2.14, "along b": 2.19, "at 19° from a": 2.22}, "birefringence_at_long_wavelengths": 0.064, "birefringence_at_589_nm": 0.083, "abbe_number": 17, "onset_of_direct_absorption_at_1_per_μm_eV": 3.34, "onset_above_band_gap_eV": 0.24, "onset_of_direct_absorption_at_10_per_μm_eV": 3.92, "direct_absorption_at_589_nm_per_μm": 0, "efficiency_of_an_ideal_solar_cell_0.5_μm_thick_by_direct_absorption_percent": 2.0}, "ground_state": {"method": "r²SCAN+rVV10", "program": "dft", "energy_above_hull_meV_per_atom": 0, "magnetic_order": "none"}, "notes_on_the_results": {"notes": ["Every transition is moved up by 0.75 eV, which makes the least direct gap 3.19 eV, as in HSE06. The band gap in HSE06 is 3.10 eV, and without phonons nothing is absorbed between the two.", "The transition across r²SCAN+rVV10's least direct gap, at a point near k = (0.42, 0, 0.06), is forbidden or nearly so: its Kane energy 2|p|²/m is under 0.01 eV. The first transition at that point whose mean Kane energy is 1 eV or more lies 1.03 eV higher.", "Some polarisation reaches 1 per μm at 3.31 eV, and at 3.78 eV all of them do, a spread of 0.47 eV. The first polarisation lies along b and the last at 46° from c, 90° apart.", "Up to 10 eV, the mean ε₂, smoothed by 0.1 eV, has peaks of 2.3 at 4.4 eV, 9.0 at 7.7 eV and 5.4 at 9.2 eV.", "Sunlight (AM1.5G) offers 1.4 mA/cm² above the band gap of 3.10 eV, of which a film 500 nm thick on a mirror, with no reflection at its front, absorbs 0.8 by direct transitions. With only the radiative loss of a perfect absorber with that gap, a film's efficiency would be 2.0%."]}, "run_times": {"this_property": ["HSE06 single point with band energies (14 atoms, 24 k-points, bands at 7 k-points): 17 s on 16 vCPUs (Intel Xeon).", "r²SCAN+rVV10 single point with independent-particle optics (14 atoms, 54 k-points, 138 bands, k·p interpolation between the k-points): 1.9 min on 4 vCPUs (Intel Xeon).", "r²SCAN+rVV10 single point with independent-particle optics (14 atoms, 54 k-points, 1 k-point for the optics, 36 empty bands): 49 s on 4 vCPUs (Intel Xeon).", "Together these used 15 vCPU-minutes."]}}